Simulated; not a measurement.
{"formula": "YMg2Au", "space_group": "F-43m", "property": "relaxed structure and formation energy", "method": {"name": "r²SCAN", "program": "our DFT code", "known_error": "On alloys and other crystals with few anions or none in our tests, it missed measured formation enthalpies by 0.05 eV per atom and volumes by 1.5% on average. Its competing phases and elements may have used any of our builds. Put on one zero, their energies agreed within 0.13 meV per atom in nine of ten, but about one magnetic run in fifty ended in another state."}, "notes": ["A learned potential took the relaxation's first steps, and DFT finished it. No distortion of lower symmetry was looked for, except any that an order of spins or orbitals brings, so the crystal may be unstable against one.", "The values with spin–orbit coupling rest on a further run, with no atom moved. All the others leave it out. In our tests on six compounds, our DFT code and VASP differed by 0.01 eV per atom on average in the coupling's effect on the formation energy.", "The hull is built from a list of measured and predicted phases of these elements, in the same method. Most of those were relaxed by a learned potential and then loosely by DFT, which in a few left the potential's cell as it was.", "In our tests the cohesive energies of 22 transition metals missed by 0.4 eV per atom on average, and a compound carries its elements' errors in proportion.", "The states at the Fermi level are averaged over about 0.1 eV.", "A label such as Mg1 counts that element's sites, in the structure's order.", "The formation energy is relative to hcp Y (ferromagnetic in r²SCAN, unlike the real metal; the moments lower that metal by about 40 meV per Y atom), hcp Mg and fcc Au."], "values": {"formation_energy_eV_per_atom": -0.465, "energy_above_hull_meV_per_atom": 95, "cohesive_energy_eV_per_atom": 3.21, "band_gap_eV": 0.0, "states_at_fermi_level_per_eV_per_atom": 0.41, "unenhanced_sommerfeld_coefficient_mJ_per_K2_per_mol_of_atoms": 0.96, "density_g_per_cm3": 6.5, "volume_Å3_per_atom": 21.35, "magnetic_order": "none", "formation_energy_with_spin_orbit_eV_per_atom": -0.482, "band_gap_with_spin_orbit_eV": 0.0, "states_at_fermi_level_with_spin_orbit_per_eV_per_atom": 0.46, "dimensions_of_bonding": 3, "is_polar": false, "nearest_neighbours_Å": {"Mg–Mg": 3.03, "Y–Au": 3.03, "Y–Mg": 3.03}, "neighbours": {"Y": "4 Au at 3.03 Å and 10 Mg (4 at 3.03 and 6 at 3.50 Å)", "Mg1": "4 Mg at 3.03 Å, 4 Au at 3.03 Å and 6 Y at 3.50 Å", "Mg2": "4 Y at 3.03 Å, 4 Mg at 3.03 Å and 6 Au at 3.50 Å", "Au": "4 Y at 3.03 Å and 10 Mg (4 at 3.03 and 6 at 3.50 Å)"}, "lowest_mixture_of_other_formulas": [{"formula": "Y5Mg16Au5", "space_group": "Cmcm", "share_of_atoms": 0.591, "formation_energy_eV_per_atom": -0.437, "structure_is_by_analogy": true}, {"formula": "YMgAu", "space_group": "P-62m", "share_of_atoms": 0.409, "formation_energy_eV_per_atom": -0.738, "structure_is_from": "the Materials Project"}], "energy_above_that_mixture_meV_per_atom": 95}, "structure": {"cell": {"a": 6.99}, "sites": [["Y", "4a", 0, 0, 0], ["Mg", "4b", 0.5, 0.5, 0.5], ["Mg", "4c", 0.25, 0.25, 0.25], ["Au", "4d", 0.75, 0.75, 0.75]], "relaxed_in": "r²SCAN", "before_relaxation": {"source": "a calculated one from the Open Quantum Materials Database", "space_group": "F-43m", "cell": {"a": 7.001}, "sites": [["Y", "4a", 0, 0, 0], ["Mg", "4b", 0.5, 0.5, 0.5], ["Mg", "4c", 0.25, 0.25, 0.25], ["Au", "4d", 0.75, 0.75, 0.75]]}}, "notes_on_the_results": {"notes": ["Another structure of this formula, one from Alexandria in space group Cmcm, lies 82 meV per atom below the crystal. That structure has a formation energy of −0.547 eV per atom and 22.8 Å³ per atom, and is listed with 8 atoms in its primitive cell. On its own mesh of k-points, that structure's gap is zero in r²SCAN.", "No lower state came from starting with parallel or opposed spins."]}, "run_times": {"relaxation_and_ground_state": ["The learned potential PET-MAD, first guess at the structure, which DFT may not use (4 atoms): 8 s on 4 vCPUs (AMD EPYC).", "Our DFT code, r²SCAN single point, 9 runs: from 6 s (4 atoms, 5×5×5 k-mesh, spin-polarised) to 42 s (8 atoms, 256 k-points, spin-polarised, light settings) on 4 vCPUs (Intel Xeon), summing to 2.0 min.", "Our DFT code, r²SCAN relaxation, 2 runs (4 atoms): 8 s (432 k-points, 4 steps) and 17 s (14×14×14 k-mesh, 2 steps) on 4 vCPUs (Intel Xeon).", "Our DFT code, r²SCAN single point with band energies (4 atoms, 8×8×8 k-mesh, bands at 96 k-points): 12 s on 4 vCPUs (Intel Xeon).", "Our DFT code, r²SCAN single point with density of states (4 atoms, 12×12×12 k-mesh): 14 s on 4 vCPUs (Intel Xeon).", "Our DFT code, r²SCAN+SOC single point with density of states (4 atoms, 12×12×12 k-mesh): 9 s on 16 vCPUs (Intel Xeon).", "Together these used 14 vCPU-minutes."]}}